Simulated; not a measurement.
{"material": "Cmcm Hf₃AlN(001) on Pm-3m ScPd₃(111)", "family": "joints between two conductors", "design": {"substrate": "ScPd3", "film": "Hf3AlN", "fit": 1}, "method": "One abrupt interface between two stoichiometric slabs in vacuum, at 0 K, with the film strained to the substrate. Indices are on the axes of each space group's standard setting. Each crystal was relaxed beforehand in r²SCAN+rVV10 in VASP. The learned potential PET-MAD ranked its faces and endings, and with D3 chose the arrangement, and but for magnetic metals and some other magnets set the film's thinning and inner displacements and each slab's far face, which DFT holds as they are. r²SCAN+rVV10 in our DFT code (PAW, 480 eV, dipole correction) relaxed up to 6 Å on each side of the interface, and the same atoms of each slab alone, for up to three pairs of endings. The values are those of the pair with the highest work of separation less the cost of its two cuts, which is the potential's less what the bare slabs gain in DFT.", "check_against_measurements": {"summary": "The works were compared with published values for 30 pairs. The 6 pairs of solid elements, whose values rest on estimated surface energies, were 0.27 J/m² off (root mean square), but the 24 of a metal on a carbide, nitride or boride, mostly measured as liquid drops and then raised by 28% (the median by which the solid metals' calculated surface energies exceed their liquids' measured surface tensions), were 1.3 J/m² too high on average, and their differences hardly beat predicting none (1.15 against 1.26 J/m²). The work functions of 41 faces, nearly all of elements, were 0.31 eV off, and 0.11 eV too low on average. Works between other compounds, and the distance, are unchecked. About a fifth of the library was added after this comparison: most of its magnets, ordered alloys and semimetals, every crystal of over 24 atoms, and those with Pr, Nd or a noble gas.", "properties": {"work of separation": {"bar": "missed, with an error in a change of 1.18 J/m², against a bar of 0.45 and 1.44 for predicting no change", "least_change_taken_as_resolved": "1.45 J/m²"}, "contact potential": {"bar": "missed, with an error in a change of 0.41 eV, against a bar of 0.30 and 0.82 for predicting no change", "least_change_taken_as_resolved": "0.45 eV"}}}, "warnings": ["Nothing tests how far the two crystals would react in time, or whether this interface could be grown. Other faces, endings or oxygen contents can give very different values."], "substrate": {"formula": "ScPd3", "space_group": "Pm-3m", "lattice_lengths_A": [3.966, 3.966, 3.966], "face": "(111)", "cells_in_the_ending": 1, "outer_planes_before_relaxing": "ScPd₃, ScPd₃ at 2.3 Å", "on_the_relaxed_bare_face": "each element's outermost atom lies at a depth of 0.0 Å for Pd and 0.1 Å for Sc", "bare_work_function_eV": 4.51}, "film": {"formula": "Hf3AlN", "space_group": "Cmcm", "lattice_lengths_A": [3.295, 11.325, 8.834], "face": "(001)", "cells_in_the_ending": 1, "outer_planes_before_relaxing": "HfAl, Hf at 1.8 Å, N at 2.2 Å, Hf at 2.6 Å", "on_the_relaxed_bare_face": "each element's outermost atom lies at a depth of 0.0 Å for Al, 0.2 Å for Hf and 2.4 Å for N", "note": "The lattice lengths are the unstrained crystal's, and the bare levels the strained film's.", "bare_work_function_eV": 3.98}, "fit": "6 cells of Hf₃AlN(001) on 4 of ScPd₃(111), with [100] along [1-21], in 109.0 Å² and 186 atoms; the film is strained by −1.0% and −1.7% in the plane and +1.4% along its normal", "values": {"work_of_separation_J_per_m2": 3.68, "shortest_distance_across_A": 2.38, "contact_potential_eV": -0.54}, "standard_errors": {}, "definitions": {"work_of_separation_J_per_m2": "The energy to part the interface into two relaxed slabs, with the film still strained.", "shortest_distance_across_A": "The shortest distance between an atom of the substrate and one of the film.", "contact_potential_eV": "The film's work function less the substrate's, on the bare faces that join."}, "search": ["the learned potential PET-MAD, with D3's dispersion, relaxed 32 placings of 2 pairs of endings, and has a work of separation of 3.56 J/m² for this one", "ScPd₃ ends, before relaxing and in one cell of its face, in ScPd₃, ScPd₃ at 2.3 Å", "Hf₃AlN ends, before relaxing and in one cell of its face, in HfAl, Hf at 1.8 Å, N at 2.2 Å, Hf at 2.6 Å"], "other_endings": ["in the same DFT with Hf₃AlN ending in Hf, N at 0.4 Å, Hf at 0.7 Å, HfAl at 2.6 Å, which ranks 0.44 J/m² behind: contact potential −0.80 eV and work of separation 3.26 J/m², with a bare work function of 3.71 eV for Hf₃AlN and Hf–Pd nearest across (its joined cell's furthest atom, of Pd, moved 0.40 Å)"], "bonding": "shortest distance across 2.38 Å (Al–Pd, the film's atom first); contacts within 1.17 times their covalent radii and 0.7 Å of both atoms' shortest: Al–Pd 10.1 per nm² at 2.38–2.91 Å, Hf–Pd 11.9 per nm² at 2.55–3.16 Å, Al–Sc 3.7 per nm² at 2.89–3.15 Å, Hf–Sc 2.8 per nm² at 2.98–3.28 Å", "structure": {"cell_A": [[0.0, 9.714, 0.0], [-11.217, 0.0, 0.0], [0.0, 0.0, 38.4]], "symbols": "Sc Pd Pd Pd Sc Pd Pd Pd Sc Pd Pd Pd Sc Pd Pd Pd Sc Pd Pd Pd Sc Pd Pd Pd Sc Pd Pd Pd Sc Pd Pd Pd Sc Pd Pd Pd Sc Pd Pd Pd Sc Pd Pd Pd Sc Pd Pd Pd Sc Pd Pd Pd Sc Pd Pd Pd Sc Pd Pd Pd Sc Pd Pd Pd Sc Pd Pd Pd Sc Pd Pd Pd Sc Pd Pd Pd Sc Pd Pd Pd Sc Pd Pd Pd Sc Pd Pd Pd Sc Pd Pd Pd Sc Pd Pd Pd Hf N Hf Hf Al Hf N Hf Hf Al Hf N Hf Hf Al Hf N Hf Hf Al Hf N Hf Hf Al Hf N Hf Hf Al Hf N Hf Hf Al Hf N Hf Hf Al Hf N Hf Hf Al Hf N Hf Hf Al Hf N Hf Hf Al Hf N Hf Hf Al Hf N Hf Hf Al Hf N Hf Hf Al Hf N Hf Hf Al Hf N Hf Hf Al Hf N Hf Hf Al Hf N Hf Hf Al", "substrate_atoms": 96, "positions_from_the_learned_potential_A": [[-2.81, 1.62, 6.66], [-7.0, 4.04, 6.59], [-5.61, 1.64, 6.59], [-4.23, 4.04, 6.59], [-5.61, 3.24, 8.82], [-1.4, 0.81, 8.85], [-2.81, 3.24, 8.85], [-4.21, 0.81, 8.85], [-0.0, 0.0, 11.13], [-4.21, 2.43, 11.13], [-2.8, 0.0, 11.13], [-7.01, 2.43, 11.13], [-2.8, 1.62, 13.42], [-7.01, 4.05, 13.42], [-5.61, 1.62, 13.42], [-4.21, 4.05, 13.42], [-5.59, 3.24, 15.72], [-1.43, 0.85, 15.71], [-2.78, 3.24, 15.71], [-4.17, 0.83, 15.74], [-5.59, 9.7, 17.74], [-4.14, 2.52, 18.12], [-5.69, 4.94, 18.04], [-1.4, 2.49, 18.18], [-5.61, 6.48, 6.66], [-9.8, 8.9, 6.59], [-8.42, 6.5, 6.59], [-7.03, 8.9, 6.59], [-8.42, 8.1, 8.82], [-4.21, 5.67, 8.85], [-5.61, 8.1, 8.85], [-7.01, 5.67, 8.85], [-2.8, 4.86, 11.13], [-7.01, 7.29, 11.13], [-5.61, 4.86, 11.13], [-9.81, 7.29, 11.13], [-5.61, 6.48, 13.42], [-9.81, 8.9, 13.42], [-8.41, 6.48, 13.42], [-7.01, 8.9, 13.42], [-8.4, 8.09, 15.71], [-4.24, 5.65, 15.66], [-5.62, 8.08, 15.68], [-7.04, 5.7, 15.73], [-8.43, 4.79, 17.93], [-6.94, 7.37, 18.17], [-8.48, 0.01, 18.05], [-4.14, 7.26, 17.89], [-8.42, 1.62, 6.66], [-1.39, 4.04, 6.59], [-0.0, 1.64, 6.59], [-9.84, 4.04, 6.59], [-0.01, 3.24, 8.82], [-7.01, 0.81, 8.85], [-8.42, 3.24, 8.85], [-9.82, 0.81, 8.85], [-5.61, 0.0, 11.13], [-9.81, 2.43, 11.13], [-8.41, 9.71, 11.13], [-1.4, 2.43, 11.13], [-8.41, 1.62, 13.42], [-1.4, 4.05, 13.42], [-0.0, 1.62, 13.42], [-9.81, 4.05, 13.42], [-11.19, 3.24, 15.71], [-7.02, 0.81, 15.67], [-8.38, 3.24, 15.7], [-9.81, 0.79, 15.67], [-0.16, 0.02, 17.73], [-9.73, 2.35, 17.93], [-11.18, 4.82, 18.14], [-6.94, 2.32, 18.02], [-0.0, 6.48, 6.66], [-4.19, 8.9, 6.59], [-2.81, 6.5, 6.59], [-1.43, 8.9, 6.59], [-2.81, 8.1, 8.82], [-9.81, 5.67, 8.85], [-0.0, 8.1, 8.85], [-1.41, 5.67, 8.85], [-8.41, 4.86, 11.13], [-1.4, 7.29, 11.13], [0.0, 4.86, 11.13], [-4.21, 7.29, 11.13], [0.0, 6.48, 13.42], [-4.21, 8.9, 13.42], [-2.8, 6.48, 13.42], [-1.4, 8.9, 13.42], [-2.77, 8.12, 15.69], [-9.82, 5.66, 15.76], [-11.2, 8.07, 15.68], [-1.38, 5.66, 15.68], [-2.83, 4.92, 17.75], [-1.29, 7.22, 18.0], [-2.93, 9.65, 18.58], [-9.78, 7.34, 18.1], [-0.19, 4.52, 31.81], [-4.37, 1.29, 31.67], [-2.89, 2.9, 31.23], [-10.35, 2.9, 29.32], [-1.51, 4.52, 29.32], [-2.86, 2.9, 27.41], [-4.32, 1.28, 27.08], [-0.17, 4.52, 26.74], [-3.9, 4.53, 24.84], [-1.53, 2.9, 24.84], [-0.18, 4.52, 22.89], [-4.34, 1.28, 22.66], [-2.87, 2.88, 22.33], [-10.36, 2.91, 20.38], [-1.57, 4.38, 20.25], [-5.8, 6.14, 31.81], [-9.98, 2.91, 31.67], [-8.5, 4.52, 31.23], [-4.74, 4.52, 29.32], [-7.12, 6.14, 29.32], [-8.47, 4.52, 27.41], [-9.93, 2.9, 27.08], [-5.78, 6.14, 26.74], [-9.52, 6.14, 24.85], [-7.15, 4.53, 24.84], [-5.77, 6.14, 22.88], [-9.93, 2.9, 22.62], [-8.48, 4.53, 22.28], [-4.73, 4.46, 20.43], [-7.19, 6.12, 20.29], [-0.19, 7.76, 31.81], [-4.37, 4.52, 31.67], [-2.89, 6.14, 31.23], [-10.35, 6.14, 29.32], [-1.51, 7.76, 29.32], [-2.86, 6.14, 27.41], [-4.32, 4.52, 27.08], [-0.17, 7.76, 26.74], [-3.9, 7.75, 24.84], [-1.53, 6.14, 24.82], [-0.19, 7.77, 22.88], [-4.32, 4.52, 22.63], [-2.84, 6.14, 22.23], [-10.44, 6.17, 20.4], [-1.66, 7.98, 20.22], [-5.8, 9.38, 31.81], [-9.98, 6.14, 31.67], [-8.5, 7.76, 31.23], [-4.74, 7.76, 29.32], [-7.12, 9.38, 29.32], [-8.47, 7.76, 27.41], [-9.93, 6.14, 27.08], [-5.78, 9.38, 26.74], [-9.51, 9.38, 24.84], [-7.14, 7.75, 24.84], [-5.8, 9.37, 22.89], [-9.95, 6.14, 22.63], [-8.47, 7.74, 22.33], [-4.75, 7.8, 20.39], [-7.21, 9.31, 20.19], [-0.19, 1.29, 31.81], [-4.37, 7.76, 31.67], [-2.89, 9.38, 31.23], [-10.35, 9.38, 29.32], [-1.51, 1.28, 29.32], [-2.86, 9.38, 27.41], [-4.32, 7.76, 27.08], [-0.17, 1.28, 26.74], [-3.91, 1.28, 24.85], [-1.53, 9.38, 24.84], [-0.17, 1.28, 22.89], [-4.33, 7.75, 22.62], [-2.88, 9.39, 22.33], [-10.2, 9.34, 20.44], [-1.55, 1.23, 20.3], [-5.8, 2.9, 31.81], [-9.98, 9.38, 31.67], [-8.5, 1.28, 31.23], [-4.74, 1.28, 29.32], [-7.12, 2.9, 29.32], [-8.47, 1.28, 27.41], [-9.93, 9.38, 27.08], [-5.78, 2.9, 26.74], [-9.51, 2.9, 24.84], [-7.14, 1.27, 24.84], [-5.8, 2.9, 22.92], [-9.93, 9.38, 22.63], [-8.46, 1.29, 22.29], [-4.79, 1.31, 20.46], [-7.26, 2.98, 20.29]], "relaxed_positions_A": [[-2.81, 1.62, 6.66], [-7.0, 4.04, 6.59], [-5.61, 1.64, 6.59], [-4.23, 4.04, 6.59], [-5.61, 3.24, 8.82], [-1.4, 0.81, 8.85], [-2.81, 3.24, 8.85], [-4.21, 0.81, 8.85], [0.0, 0.0, 11.13], [-4.21, 2.43, 11.13], [-2.8, 0.0, 11.13], [-7.01, 2.43, 11.13], [-2.8, 1.62, 13.42], [-7.01, 4.05, 13.42], [-5.61, 1.62, 13.42], [-4.21, 4.05, 13.42], [-5.62, 3.23, 15.71], [-1.45, 0.85, 15.73], [-2.78, 3.23, 15.72], [-4.18, 0.82, 15.75], [-5.62, 9.7, 17.73], [-4.17, 2.49, 18.1], [-5.68, 4.9, 18.09], [-1.44, 2.51, 18.2], [-5.61, 6.48, 6.66], [-9.8, 8.9, 6.59], [-8.42, 6.5, 6.59], [-7.03, 8.9, 6.59], [-8.42, 8.1, 8.82], [-4.21, 5.67, 8.85], [-5.61, 8.1, 8.85], [-7.01, 5.67, 8.85], [-2.8, 4.86, 11.13], [-7.01, 7.29, 11.13], [-5.61, 4.86, 11.13], [-9.81, 7.29, 11.13], [-5.61, 6.48, 13.42], [-9.81, 8.9, 13.42], [-8.41, 6.48, 13.42], [-7.01, 8.9, 13.42], [-8.41, 8.09, 15.7], [-4.25, 5.63, 15.67], [-5.64, 8.08, 15.68], [-7.05, 5.7, 15.75], [-8.42, 4.81, 17.91], [-6.98, 7.35, 18.21], [-8.51, 0.01, 18.09], [-4.19, 7.26, 17.89], [-8.42, 1.62, 6.66], [-1.39, 4.04, 6.59], [-0.0, 1.64, 6.59], [-9.84, 4.04, 6.59], [-0.01, 3.24, 8.82], [-7.01, 0.81, 8.85], [-8.42, 3.24, 8.85], [-9.82, 0.81, 8.85], [-5.61, 0.0, 11.13], [-9.81, 2.43, 11.13], [-8.41, 9.71, 11.13], [-1.4, 2.43, 11.13], [-8.41, 1.62, 13.42], [-1.4, 4.05, 13.42], [0.0, 1.62, 13.42], [-9.81, 4.05, 13.42], [-11.2, 3.24, 15.69], [-7.03, 0.8, 15.68], [-8.39, 3.24, 15.71], [-9.82, 0.79, 15.68], [-0.2, 0.02, 17.72], [-9.76, 2.37, 17.94], [-11.2, 4.84, 18.15], [-6.98, 2.31, 18.04], [-0.0, 6.48, 6.66], [-4.19, 8.9, 6.59], [-2.81, 6.5, 6.59], [-1.43, 8.9, 6.59], [-2.81, 8.1, 8.82], [-9.81, 5.67, 8.85], [-0.0, 8.1, 8.85], [-1.41, 5.67, 8.85], [-8.41, 4.86, 11.13], [-1.4, 7.29, 11.13], [0.0, 4.86, 11.13], [-4.21, 7.29, 11.13], [0.0, 6.48, 13.42], [-4.21, 8.9, 13.42], [-2.8, 6.48, 13.42], [-1.4, 8.9, 13.42], [-2.8, 8.11, 15.67], [-9.83, 5.66, 15.77], [-11.22, 8.07, 15.68], [-1.39, 5.65, 15.69], [-2.83, 4.93, 17.76], [-1.34, 7.23, 17.99], [-2.98, 9.62, 18.69], [-9.83, 7.33, 18.09], [-0.17, 4.52, 31.82], [-4.35, 1.29, 31.67], [-2.87, 2.9, 31.24], [-10.33, 2.9, 29.32], [-1.49, 4.52, 29.33], [-2.84, 2.9, 27.42], [-4.3, 1.28, 27.09], [-0.15, 4.52, 26.75], [-3.85, 4.52, 24.85], [-1.51, 2.9, 24.85], [-0.15, 4.52, 22.91], [-4.32, 1.28, 22.65], [-2.84, 2.88, 22.34], [-10.32, 2.91, 20.37], [-1.52, 4.39, 20.28], [-5.77, 6.14, 31.82], [-9.96, 2.91, 31.67], [-8.47, 4.52, 31.24], [-4.72, 4.52, 29.32], [-7.1, 6.14, 29.33], [-8.44, 4.52, 27.42], [-9.91, 2.9, 27.09], [-5.75, 6.14, 26.75], [-9.47, 6.14, 24.86], [-7.13, 4.53, 24.85], [-5.75, 6.14, 22.91], [-9.93, 2.89, 22.64], [-8.47, 4.53, 22.3], [-4.67, 4.46, 20.44], [-7.12, 6.09, 20.33], [-0.17, 7.76, 31.82], [-4.35, 4.52, 31.67], [-2.87, 6.14, 31.24], [-10.33, 6.14, 29.32], [-1.49, 7.76, 29.33], [-2.84, 6.14, 27.42], [-4.3, 4.52, 27.09], [-0.15, 7.76, 26.75], [-3.85, 7.76, 24.85], [-1.52, 6.14, 24.84], [-0.17, 7.76, 22.89], [-4.3, 4.52, 22.65], [-2.82, 6.15, 22.25], [-10.36, 6.17, 20.38], [-1.59, 7.94, 20.25], [-5.77, 9.38, 31.82], [-9.96, 6.14, 31.67], [-8.47, 7.76, 31.24], [-4.72, 7.76, 29.32], [-7.1, 9.38, 29.33], [-8.44, 7.76, 27.42], [-9.91, 6.14, 27.09], [-5.75, 9.38, 26.75], [-9.46, 9.37, 24.85], [-7.12, 7.75, 24.85], [-5.77, 9.37, 22.9], [-9.93, 6.14, 22.64], [-8.46, 7.74, 22.34], [-4.7, 7.76, 20.37], [-7.19, 9.27, 20.21], [-0.17, 1.29, 31.82], [-4.35, 7.76, 31.67], [-2.87, 9.38, 31.24], [-10.33, 9.38, 29.32], [-1.49, 1.28, 29.33], [-2.84, 9.38, 27.42], [-4.3, 7.76, 27.09], [-0.15, 1.28, 26.75], [-3.86, 1.28, 24.86], [-1.52, 9.38, 24.85], [-0.14, 1.28, 22.91], [-4.31, 7.75, 22.62], [-2.85, 9.39, 22.3], [-10.16, 9.34, 20.4], [-1.51, 1.24, 20.32], [-5.77, 2.9, 31.82], [-9.96, 9.38, 31.67], [-8.47, 1.28, 31.24], [-4.72, 1.28, 29.32], [-7.1, 2.9, 29.33], [-8.44, 1.28, 27.42], [-9.91, 9.38, 27.09], [-5.75, 2.9, 26.75], [-9.46, 2.9, 24.85], [-7.13, 1.28, 24.84], [-5.77, 2.9, 22.91], [-9.92, 9.38, 22.65], [-8.44, 1.29, 22.29], [-4.72, 1.34, 20.42], [-7.2, 3.03, 20.3]], "largest_force_eV_per_A": 0.021}, "run_times": ["structure search with the learned potential PET-MAD and D3 (186 atoms): 322 s on 16 vCPUs (AMD EPYC).", "r²SCAN+rVV10 relaxation of a slab in our DFT code, 5 runs (90 to 186 atoms): 81 to 928 s each on 16 vCPUs (AMD EPYC, Intel Xeon).", "r²SCAN+rVV10 single point of a slab in our DFT code, 2 runs (186 atoms): 422 to 522 s each on 60 vCPUs (Intel Xeon).", "r²SCAN+rVV10 single point of a slab in our DFT code, 3 runs (90 to 96 atoms): 87 to 234 s each on 16 vCPUs (AMD EPYC)."]}